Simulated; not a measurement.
{"material": "Pb2BiAuTe2S3", "space_group": "Pmmn (59)", "method": "Plane-wave PAW DFT in our DFT code, on a perfect, fully ordered crystal, which may really be disordered, or stable only at another pressure or temperature. The main method, r²SCAN, relaxed it at 0 K within its space group, and searched its primitive cell for a lower electronic or magnetic state. Its Fermi surface is in r²SCAN, PBEsol, LAK (the meta-GGA of Lebeda, Aschebrock and Kümmel), HSE06 and r²SCAN with spin–orbit coupling, all from that structure and any moments, with no further search. Spin–orbit coupling is left out unless it's named. The interpolated bands were cut into sheets at a row of energies, for a thermal mean at 295 K, and Chambers's formula was summed over the electrons' semiclassical orbits on them, without magnetic breakdown. Except in any section on phonons, the scattering isn't calculated. Every state is assumed to have either the same mean free path λ or the same relaxation time, whose size then cancels from the weak-field Hall coefficient. The Hall tensors for assumed scattering in r²SCAN, PBEsol, LAK, HSE06 and r²SCAN with spin–orbit coupling, at 295 and 0 K, and any bands' parts of them, come instead from further runs, in which our own code summed the weak-field limit of Chambers's formula over the sheets' triangles, with no orbits. Those sheets were cut at the usual accuracy.", "definitions": "The Hall tensor R is that of E = (R B) × J, and is negative for electrons. Its mean is a third of its trace. The Hall density is 1/|eR|, from that mean, and counts the carriers only for a single round pocket. ρλ is the resistivity times an equal path, and its mean is that of the mean conductivity. The Hall mobility is the size of the mean R over the mean resistivity, so in an anisotropic metal it mixes directions. It's left out where the anisotropy is extreme, or puts it above the mobility for every choice of axes. The ballistic conductance is per area of the named plane. x lies along a, y in the plane of a and b, and z at right angles to both.", "tests": "Our tests, as shares of a Hall tensor's largest component (or of 0.5e-10 m³/C, if that is more), for assumed scattering: in the main method, finer meshes and sheets moved about 4,000 metals' tensors at 0 K by a median 0.3%, about one in 100 by over 10%, and the worst by 56%. Our own sum over the triangles stands in for the orbits where the usual sheets failed, where ρλ differs over tenfold between directions, or where the tensors at 0 and 295 K lie very far apart. In PBEsol, VASP with BoltzTraP2 repeated 131 cells of up to 8 atoms within a median 2.5% for equal paths and 5% for equal times, though a tenth were over about 20% off, and the worst 73%. The finer settings moved the mean transverse magnetoresistance at 100 T nm by a median 0.3% of itself and up to 20%, where it's over 0.001%. HSE06's k-mesh is twice as coarse as the others', and neither it nor the phonons' meshes were tested.", "lab_check": "Our Hall coefficients missed their lab check, which was fixed beforehand for equal paths. In 15 nonmagnetic compounds at room temperature, two of them silicides and none an aluminide, the main method's differed from the measured ones by a median 59%, with one sign wrong, and 5 of 14 elements' signs were wrong too. For equal times the compounds' differed by 57%, with no sign wrong. With the phonons' own scattering they differed by 39%, with no sign wrong, in the 14 that gave a value. Most of the measurements are of films or were read off figures, and three doubtful ones were left out. Other studies of three of our worst misses, which we looked for only afterwards, differ from those used by up to tenfold and lie nearer to ours, so these figures may overstate our errors up to twofold.", "doubts": ["Dispersion may matter to its structure, and was left out, so any weakly bound layers or chains may lie too far apart.", "Some of these results are doubtful; see the notes after them."], "with_the_phonons'_scattering": "Its phonons weren't calculated, so its stability is unchecked too.", "Hall_coefficient_at_295_K_for_assumed_scattering_1e-10_m3_C": {"r²SCAN": {"equal_mean_free_paths": {"field along a": 2.78, "field along b": 17.2, "field along c": -22.4, "mean": -0.808}, "equal_relaxation_times": {"field along a": 3.54, "field along b": 4.51, "field along c": -34.6, "mean": -8.85}}, "PBEsol": {"equal_mean_free_paths": {"field along a": 3.23, "field along b": 14.6, "field along c": -19.6, "mean": -0.605}, "equal_relaxation_times": {"field along a": 6.34, "field along b": -3.24, "field along c": -32.6, "mean": -9.83}}, "LAK": {"equal_mean_free_paths": {"field along a": -2.17, "field along b": 12.6, "field along c": -23.9, "mean": -4.49}, "equal_relaxation_times": {"field along a": -4.43, "field along b": 2.23, "field along c": -35.0, "mean": -12.4}}, "HSE06": {"equal_mean_free_paths": {"field along a": 3.39, "field along b": 20.6, "field along c": -24.9, "mean": -0.281}, "equal_relaxation_times": {"field along a": 5.69, "field along b": 10.5, "field along c": -36.6, "mean": -6.79}}, "r²SCAN with spin–orbit coupling": {"equal_mean_free_paths": {"field along a": -89.4, "field along b": 20.5, "field along c": -21.9, "mean": -30.3}, "equal_relaxation_times": {"field along a": 3.27, "field along b": 78.5, "field along c": -34.7, "mean": 15.7}}}, "its_mean_for_equal_paths": {"sign": "All 5 methods with a value have it negative, though they share that assumption.", "range_across_methods_1e-10_m3_C": 30.0, "as_percent_of_their_mean_size": 410.0, "equal_times_give_the_opposite_sign_in": ["r²SCAN with spin–orbit coupling"]}, "from_that_mean": {"LAK": {"sign": "as of electrons", "Hall_density_1e22_per_cm3": 1.39, "Hall_density_per_atom": 0.378}}, "by_band_in_r²SCAN_for_equal_paths": {"about": "The bands near the Fermi level, upwards in energy, but for those with next to no part. Two that a screw axis sticks together on a face of the zone count as one.", "bands": [{"percent_of_the_conductivity": 47.6, "part_of_the_mean_Hall_coefficient_1e-10_m3_C": 26.7}, {"percent_of_the_conductivity": 52.4, "part_of_the_mean_Hall_coefficient_1e-10_m3_C": -27.5}]}, "magnetoresistance": {"about": "The rise of the resistivity in a field, in % and to no finer than 0.001, for equal paths. It depends only on the field times the path. A mean is over fields and currents along x, y and z. These values have no lab check.", "transverse_mean": {"r²SCAN": {"100 T nm": 1.5, "1000 T nm": 70.0}, "PBEsol": {"100 T nm": 1.7, "1000 T nm": 69.0}, "LAK": {"100 T nm": 1.4, "1000 T nm": 72.0}, "HSE06": {"100 T nm": 1.4, "1000 T nm": 73.0}, "r²SCAN with spin–orbit coupling": {"100 T nm": 3.2, "1000 T nm": 120.0}}, "longitudinal_mean": {"r²SCAN": {"100 T nm": 0.3, "1000 T nm": 3.3}, "PBEsol": {"100 T nm": 0.36, "1000 T nm": 4.3}, "LAK": {"100 T nm": 0.25, "1000 T nm": 2.7}, "HSE06": {"100 T nm": 0.29, "1000 T nm": 3.4}, "r²SCAN with spin–orbit coupling": {"100 T nm": 0.54, "1000 T nm": 7.5}}, "in_r²SCAN_at_100_T_nm": {"field along x": {"current along x": 0.003, "current along y": 0.005, "current along z": 1.5}, "field along y": {"current along x": 0.006, "current along y": 0.007, "current along z": 1.1}, "field along z": {"current along x": 2.5, "current along y": 3.7, "current along z": 0.88}}}, "Fermi_surface": {"r²SCAN": {"rho_lambda_1e-16_ohm_m2": {"along a": 53.2, "along b": 68.5, "along c": 28600.0, "mean": 89.7}, "mean_speed_1e5_m_s": 8.81, "ballistic_conductance_1e15_S_m2": {"(001)": 0.00452, "(100)": 0.108, "(010)": 0.0898, "(110)": 0.112, "(101)": 0.099, "(011)": 0.0549, "(111)": 0.104}}, "PBEsol": {"rho_lambda_1e-16_ohm_m2": {"along a": 50.2, "along b": 63.5, "along c": 17000.0, "mean": 84.0}, "mean_speed_1e5_m_s": 8.42, "ballistic_conductance_1e15_S_m2": {"(001)": 0.00583, "(100)": 0.115, "(010)": 0.0963, "(110)": 0.118, "(101)": 0.106, "(011)": 0.059, "(111)": 0.11}}, "LAK": {"rho_lambda_1e-16_ohm_m2": {"along a": 54.3, "along b": 71.5, "along c": 35300.0, "mean": 92.5}, "mean_speed_1e5_m_s": 8.9, "ballistic_conductance_1e15_S_m2": {"(001)": 0.00409, "(100)": 0.105, "(010)": 0.0862, "(110)": 0.109, "(101)": 0.0966, "(011)": 0.0526, "(111)": 0.101}}, "HSE06": {"rho_lambda_1e-16_ohm_m2": {"along a": 55.4, "along b": 73.0, "along c": 26500.0, "mean": 94.3}, "mean_speed_1e5_m_s": 9.71, "ballistic_conductance_1e15_S_m2": {"(001)": 0.00458, "(100)": 0.103, "(010)": 0.0845, "(110)": 0.107, "(101)": 0.0943, "(011)": 0.0516, "(111)": 0.0993}}, "r²SCAN with spin–orbit coupling": {"rho_lambda_1e-16_ohm_m2": {"along a": 54.0, "along b": 68.1, "along c": 3430.0, "mean": 89.6}, "mean_speed_1e5_m_s": 7.97, "ballistic_conductance_1e15_S_m2": {"(001)": 0.00656, "(100)": 0.107, "(010)": 0.0908, "(110)": 0.111, "(101)": 0.0982, "(011)": 0.0564, "(111)": 0.103}}}, "at_0_K": {"Hall_coefficient_1e-10_m3_C": {"r²SCAN": {"equal_mean_free_paths": {"field along a": 3.33, "field along b": 18.0, "field along c": -22.5, "mean": -0.392}, "equal_relaxation_times": {"field along a": 3.85, "field along b": 4.76, "field along c": -35.2, "mean": -8.85}}, "PBEsol": {"equal_mean_free_paths": {"field along a": 3.12, "field along b": 14.9, "field along c": -19.7, "mean": -0.567}, "equal_relaxation_times": {"field along a": 6.72, "field along b": -2.73, "field along c": -33.3, "mean": -9.77}}, "LAK": {"equal_mean_free_paths": {"field along a": -1.67, "field along b": 13.3, "field along c": -24.0, "mean": -4.12}, "equal_relaxation_times": {"field along a": -4.26, "field along b": 2.49, "field along c": -35.6, "mean": -12.5}}, "HSE06": {"equal_mean_free_paths": {"field along a": 3.8, "field along b": 21.1, "field along c": -25.0, "mean": -0.003}, "equal_relaxation_times": {"field along a": 5.97, "field along b": 10.8, "field along c": -37.0, "mean": -6.76}}, "r²SCAN with spin–orbit coupling": {"equal_mean_free_paths": {"field along a": -132.0, "field along b": -205.0, "field along c": -23.3, "mean": -120.0}, "equal_relaxation_times": {"field along a": 15.5, "field along b": 94.9, "field along c": -34.7, "mean": 25.2}}}, "largest_change_of_a_component_with_finer_meshes_and_sheets_in_r²SCAN": {"equal_mean_free_paths": {"1e-10_m3_C": 0.2, "percent_of_the_largest_component": 0.9}, "equal_relaxation_times": {"1e-10_m3_C": 0.23, "percent_of_the_largest_component": 0.7}}}, "copper_calculated_likewise": {"Hall_coefficient_at_295_K_1e-10_m3_C": {"with_the_phonons'_scattering": {"r²SCAN": -0.399, "PBEsol": -0.389, "RPBE": -0.477}, "equal_mean_free_paths": {"r²SCAN": -0.357, "PBEsol": -0.358, "LAK": -0.35, "HSE06": -0.375}, "equal_relaxation_times": {"r²SCAN": -0.452, "PBEsol": -0.453, "LAK": -0.444, "HSE06": -0.472}}, "transverse_magnetoresistance_at_100_T_nm_percent": {"r²SCAN": 0.027, "PBEsol": 0.027, "LAK": 0.027, "HSE06": 0.028}}, "structure_in_r²SCAN": {"conventional_cell": {"lengths_A": [4.0997, 12.4607, 9.5807], "angles_deg": [90.0, 90.0, 90.0]}, "primitive_vectors_A": [[4.0997, 0.0, 0.0], [0.0, 12.4607, 0.0], [0.0, 0.0, 9.5807]], "fractional_sites": [["Pb", 0.0, 0.3279, 0.1825], ["Pb", 0.0, 0.6721, 0.1825], ["Pb", 0.5, 0.8279, 0.8175], ["Pb", 0.5, 0.1721, 0.8175], ["Bi", 0.0, 0.0, 0.1367], ["Bi", 0.5, 0.5, 0.8633], ["Au", 0.0, 0.5, 0.5063], ["Au", 0.5, 0.0, 0.4937], ["Te", 0.0, 0.8603, 0.4895], ["Te", 0.0, 0.1397, 0.4895], ["Te", 0.5, 0.3603, 0.5105], ["Te", 0.5, 0.6397, 0.5105], ["S", 0.0, 0.0, 0.8648], ["S", 0.5, 0.5, 0.1352], ["S", 0.0, 0.3424, 0.8897], ["S", 0.0, 0.6576, 0.8897], ["S", 0.5, 0.8424, 0.1103], ["S", 0.5, 0.1576, 0.1103]]}, "notes_on_the_results": {"doubts": ["In r²SCAN its bands' parts of the mean Hall coefficient for equal paths nearly cancel, so unequal scattering could change even its sign.", "In r²SCAN its ρλ differs 540-fold between directions, so a polycrystal's Hall coefficient can lie far from this mean.", "In r²SCAN, PBEsol, LAK, HSE06 and r²SCAN with spin–orbit coupling it conducts so poorly in some direction that the Hall components with the current or the Hall voltage along it, and so their mean, may be numerically unsure.", "In r²SCAN with spin–orbit coupling the Hall tensor's terms change sharply with energy, which our row of energies may not resolve, so at 295 K it may be 10% off or more."]}, "run_times": ["r²SCAN relaxation of the crystal, with a search for lower electronic states, in our DFT code (18 atoms): 833 s on 32 vCPUs (Intel Xeon).", "r²SCAN Fermi sheets at 295 K, with their orbits in a magnetic field, in our DFT code (18 atoms): 151 s on 16 vCPUs (Intel Xeon).", "r²SCAN Fermi sheets at 0 K, with their orbits in a magnetic field, in our DFT code, 2 runs (18 atoms): 63 to 161 s each on 16 vCPUs (AMD EPYC, Intel Xeon).", "PBEsol Fermi sheets at 295 K, with their orbits in a magnetic field, in our DFT code (18 atoms): 169 s on 16 vCPUs (Intel Xeon).", "PBEsol Fermi sheets at 0 K, with their orbits in a magnetic field, in our DFT code (18 atoms): 71 s on 16 vCPUs (AMD EPYC).", "LAK Fermi sheets at 295 K, with their orbits in a magnetic field, in our DFT code (18 atoms): 130 s on 16 vCPUs (AMD EPYC 9755).", "LAK Fermi sheets at 0 K, with their orbits in a magnetic field, in our DFT code (18 atoms): 159 s on 16 vCPUs (Intel Xeon).", "HSE06 Fermi sheets at 295 K, with their orbits in a magnetic field, in our DFT code (18 atoms): 271 s on 16 vCPUs (Intel Xeon).", "HSE06 Fermi sheets at 0 K, with their orbits in a magnetic field, in our DFT code (18 atoms): 191 s on 16 vCPUs (AMD EPYC).", "r²SCAN with spin–orbit coupling Fermi sheets at 295 K, with their orbits in a magnetic field, in our DFT code (18 atoms): 788 s on 16 vCPUs (Intel Xeon).", "r²SCAN with spin–orbit coupling Fermi sheets at 0 K, with their orbits in a magnetic field, in our DFT code (18 atoms): 205 s on 16 vCPUs (AMD EPYC).", "r²SCAN Fermi sheets at 295 K, for the sum over their triangles, in our DFT code (18 atoms): 133 s on 16 vCPUs (AMD EPYC).", "PBEsol Fermi sheets at 295 K, for the sum over their triangles, in our DFT code (18 atoms): 266 s on 16 vCPUs (Intel Xeon).", "LAK Fermi sheets at 295 K, for the sum over their triangles, in our DFT code (18 atoms): 650 s on 16 vCPUs (Intel Xeon).", "HSE06 Fermi sheets at 295 K, for the sum over their triangles, in our DFT code (18 atoms): 846 s on 16 vCPUs (Intel Xeon).", "r²SCAN with spin–orbit coupling Fermi sheets at 295 K, for the sum over their triangles, in our DFT code (18 atoms): 1,100 s on 16 vCPUs (Intel Xeon).", "r²SCAN Fermi sheets at 0 K, for the sum over their triangles, in our DFT code (18 atoms): 165 s on 16 vCPUs (Intel Xeon)."]}